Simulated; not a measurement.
{"formula": "Li2ZrCl6", "space_group": "R-3", "property": "relaxed structure and formation energy", "method": {"name": "r²SCAN+rVV10", "program": "dft", "known_error": "On layered crystals in our tests, it missed measured formation enthalpies by 0.08 eV per atom and volumes by 1.9% on average. Its competing phases and elements may have used any of our builds. Put on one zero, their energies agreed within 0.13 meV per atom in nine of ten, but about one magnetic run in fifty ended in another state."}, "notes": ["A learned potential took the relaxation's first steps, and DFT finished it. No distortion of lower symmetry was looked for, except any that an order of spins or orbitals brings, so the crystal may be unstable against one.", "The hull is built from a list of measured and predicted phases of these elements, in the same method. Most of those were relaxed by a learned potential and then loosely by DFT, which in a few left the potential's cell as it was.", "In our tests the cohesive energies of 22 transition metals missed by 0.4 eV per atom on average, and a compound carries its elements' errors in proportion.", "The formation energy is relative to bcc Li, ω-Zr (lower in r²SCAN+rVV10 than its usual form) and Cl₂ molecules.", "The gap of a halide in r²SCAN+rVV10 is typically 25 to 35% too narrow, by our tests."], "structure": {"cell": {"a": 6.308, "c": 17.493}, "sites": [["Li", "6c", 0, 0, 0.3331], ["Zr", "3a", 0, 0, 0], ["Cl", "18f", 0.0009, 0.3246, 0.0798]], "relaxed_in": "r²SCAN+rVV10", "before_relaxation": {"source": "a calculated one, made by putting other elements into a structure from the Materials Project or the Crystallography Open Database and relaxing it with the learned potential PET-OMat", "space_group": "R-3", "cell": {"a": 6.426, "c": 18.643}, "sites": [["Li", "6c", 0, 0, 0.3317], ["Zr", "3a", 0, 0, 0], ["Cl", "18f", 0.0013, 0.321, 0.0747]]}}, "values": {"formation_energy_eV_per_atom": -2.168, "energy_above_hull_meV_per_atom": 0, "cohesive_energy_eV_per_atom": 4.07, "band_gap_eV": 3.94, "gap_is_direct": false, "least_direct_gap_eV": 4.03, "density_g_per_cm3": 2.63, "volume_Å3_per_atom": 22.32, "magnetic_order": "none", "dimensions_of_bonding": 2, "is_polar": false, "nearest_neighbours_Å": {"Zr–Cl": 2.48, "Li–Cl": 2.55}, "neighbours": {"Li": "6 Cl at 2.55 Å [LiCl₆ octahedron, angles 86 to 93°]", "Zr": "6 Cl at 2.48 Å [ZrCl₆ octahedron]", "Cl": "1 Zr at 2.48 Å and 2 Li at 2.55 Å"}, "shortest_distances_of_other_pairs_Å": {"Li–Li": 3.64, "Li–Zr": 3.64}, "lowest_mixture_of_other_formulas": [{"formula": "ZrCl4", "space_group": "P2/c", "share_of_atoms": 0.556, "formation_energy_eV_per_atom": -2.161, "structure_is_from": "the Materials Project"}, {"formula": "LiCl", "space_group": "Fm-3m", "share_of_atoms": 0.444, "formation_energy_eV_per_atom": -2.126, "structure_is_from": "the Materials Project"}], "energy_above_that_mixture_meV_per_atom": -23}, "measured": ["Measured on Li2ZrCl6 (phase not stated): density 2.5 g/cm³ (298 K)."], "notes_on_the_results": {"notes": ["Through its 6 Cl, Li shares edges with 3 Li and 3 Zr. Through its 6 Cl, Zr shares edges with 6 Li.", "The strongest bonds, judged by their lengths, form layers, and the shortest contact between those is Cl–Cl at 3.67 Å.", "Another structure of this formula, one built by analogy with a form of Li₂UI₆, in space group P-31c, is level with the crystal, and has nearly the same volume.", "No moments survive from a start with parallel spins.", "The band gap is indirect, from Γ to the zone-boundary point k = (0.5, 0, 0.5). The least direct gap lies at Γ. Here k is in the reciprocal axes of the conventional cell."]}, "run_times": {"relaxation_and_ground_state": ["The learned potential PET-MAD, first guess at the structure, which DFT may not use (9 atoms): 12 s on 4 vCPUs (Intel Xeon).", "r²SCAN+rVV10 single point (9 atoms, 50 k-points, spin-polarised): 6 s on 4 vCPUs (Intel Xeon Platinum 8488C).", "r²SCAN+rVV10 relaxation, 3 runs (9 atoms): from 6 s (50 k-points, 7 steps) to 10 s (6×6×6 k-mesh, 2 steps) on 4 vCPUs, summing to 23 s.", "r²SCAN+rVV10 single point with band energies, 3 runs (9 atoms, 4×4×4 k-mesh): from 8 s (bands at 15 k-points) to 10 s (bands at 40 k-points) on 4 vCPUs (Intel Xeon), summing to 28 s.", "Together these used 4.6 vCPU-minutes."]}}